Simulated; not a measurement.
{"formula": "NH4Cl", "space_group": "P-43m", "property": "relaxed structure and ground state", "method": {"name": "PBE", "program": "dft", "in_general": "The crystal is relaxed with density functional theory in a plane-wave PAW code, using PBE, a GGA functional, with spin. DFT starts from a learned potential's guess (PET-MAD or PET-OMat) where that lies near the starting structure, and from the starting structure too where the guess goes far. A few collinear magnetic orders are tried wherever a moment survives, and the relaxation keeps the starting symmetry unless such an order lowers it. All this is at 0 K, for perfectly ordered crystals, without zero-point energy, spin–orbit coupling, a Hubbard U or long-range dispersion forces.", "caveats": ["At room temperature it is cubic, with its NH₄ ions in two orientations at random. This is the cubic form that it takes when cold, in which they all have the same."]}, "values": {"volume_Å3_per_atom": 9.77, "density_g_per_cm3": 1.52, "formation_energy_eV_per_atom": -0.608, "band_gap_eV": 4.9, "least_direct_gap_eV": 4.9, "magnetic_order": "none"}, "structure": {"cell": {"a": 3.884}, "sites": [["N", "1a", 0, 0, 0], ["H", "4e", 0.1548, 0.1548, 0.1548], ["Cl", "1b", 0.5, 0.5, 0.5]], "relaxed_in": "PBE", "starting_structure": "a calculated one from the Materials Project", "before_relaxation": {"space_group": "P-43m", "cell": {"a": 3.809}, "sites": [["N", "1a", 0, 0, 0], ["H", "4e", 0.1567, 0.1567, 0.1567], ["Cl", "1b", 0.5, 0.5, 0.5]]}}, "notes_on_the_results": {"notes": ["Relaxed NH₄Cl: space group P-43m, 6 atoms in the primitive cell, 9.77 Å³ per atom, 1.52 g/cm³", "Neighbours: N has 4 H at 1.04 Å. H has 1 N at 1.04 Å, and faces 1 Cl at 2.32 Å (N–H···Cl 180°). Cl has 4 H at 2.32 Å.", "The strongest bonds, judged by their lengths, form separate NH₄ groups and single Cl atoms, and the shortest contact between those is H–Cl at 2.32 Å. Between atoms other than H it is N–Cl at 3.36 Å.", "Formation energy: −0.608 eV per atom, from N₂ molecules, H₂ molecules and Cl₂ molecules.", "Magnetism: no moments survive from a start with parallel spins.", "Band gap (PBE): 4.90 eV, direct, at Γ. The valence bands are as high at M, to within 0.01 eV."]}, "run_times": {"this_calculation": ["PBE single point (6 atoms, 256 k-points, spin-polarised): 5 s on 4 vCPUs (Intel Xeon).", "PBE relaxation, 2 runs (6 atoms): 5 s (686 k-points, 2 steps) and 7 s (256 k-points, 6 steps) on 4 vCPUs (Intel Xeon).", "PBE single point with band energies, 2 runs (6 atoms, 256 k-points): 3 s (bands at 6 k-points) and 5 s (bands at 44 k-points) on 4 vCPUs.", "Together these used 1.7 vCPU-minutes."]}}